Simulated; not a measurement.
{"formula": "CsInMo2O8", "space_group": "P-3m1", "property": "Bader charges", "method": {"name": "r²SCAN, with Bader's analysis of the density", "program": "our DFT code", "known_error": "In our tests on over 100 crystals, our DFT code's and VASP's mean charges of an element differed by 0.01 e in the median, and by about 0.3 e at most, in perchlorates, where our DFT code's match a calculation with all the electrons."}, "notes": ["Sites are numbered by element in the order of the structure's list, and are given only where an element's atoms differ by 0.05 e or more.", "A Bader charge is not an oxidation state: in a salt it's usually smaller, and in an alloy it also counts how the atoms share the space.", "Our own script averages the atoms' charges, and gives any maximum of the density on a bond between two like atoms of a non-metal or metalloid to those atoms.", "The remaining notes are on the crystal's structure and ground state.", "In a wide-gap oxide of Ti, V, Nb, Ta, Mo or W, the gap in r²SCAN is typically 0 to 15% below the measured edge of absorption, by our tests."], "values": {"mean_charges_e": {"Cs": 0.91, "In": 2.13, "Mo": 2.74, "O": -1.07}, "charges_of_unlike_sites_e": {"O1": -0.95, "O2": -1.1}, "mean_basin_volumes_Å3": {"Cs": 36.0, "In": 11.4, "Mo": 11.6, "O": 19.0}}, "structure": {"cell": {"a": 5.88, "c": 8.112}, "sites": [["Cs", "1a", 0, 0, 0], ["In", "1b", 0, 0, 0.5], ["Mo", "2d", "1/3", "2/3", 0.2744], ["O", "2d", "1/3", "2/3", 0.0622], ["O", "6i", 0.1673, 0.8327, 0.342]], "relaxed_in": "r²SCAN", "starting_structure": "a calculated one from the Open Quantum Materials Database"}, "ground_state": {"method": "r²SCAN", "program": "our DFT code", "energy_above_hull_meV_per_atom": 0, "magnetic_order": "none"}, "notes_on_the_results": {"notes": ["The basins leave out 8% of the cell, where the density is under 0.001 electrons per bohr³."]}, "run_times": {"this_property": ["Our DFT code, r²SCAN single point with Bader charges (12 atoms, 240 k-points): 27 s on 4 vCPUs (Intel Xeon)."]}}